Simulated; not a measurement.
{"formula": "Cu6FeGeS8", "space_group": "F-43m", "property": "magnetic moments under pressure", "method": {"name": "r²SCAN, from cells of slightly less and more volume with the shape and atoms relaxed, at 0 K", "program": "dft", "known_error": "In our tests of r²SCAN on three strongly magnetic metals, the net moment's fall with pressure was within 12% of the measured one in two of them, but three times too small in YFe₂, and in 29 crystals whose d ln m/d ln V was 1 or more, another meta-GGA found no magnetic order in half, and typically differed by a factor of two in the rest."}, "notes": ["The remaining notes are on the crystal's structure and ground state.", "Without a U, r²SCAN can turn an insulating sulfide or selenide with moments into a metal, as r²SCAN did GaV₄S₈ in our tests, though most such metals had no gap in HSE06 either.", "r²SCAN can give a metal moments that are too large, or that the real one lacks, and can choose the wrong order."], "values": {"log_moment_slope_with_log_volume": 1.08, "hydrostatic_bulk_modulus_GPa": 84.8}, "structure": {"cell": {"a": 10.447}, "sites": [["Cu", "24f", 0.2455, 0, 0], ["Fe", "4c", 0.25, 0.25, 0.25], ["Ge", "4d", 0.75, 0.75, 0.75], ["S", "16e", 0.1268, 0.1268, 0.1268], ["S", "16e", 0.6254, 0.6254, 0.6254]], "relaxed_in": "r²SCAN", "starting_structure": "a calculated one from the Materials Project"}, "ground_state": {"method": "r²SCAN", "program": "dft", "energy_above_hull_meV_per_atom": 6, "magnetic_order": "ferromagnetic"}, "notes_on_the_results": {"notes": ["With 2% less and more volume (steps of 0.02 in ln V), and the shape and atoms relaxed, in the same magnetic order, the pressure changes by +1.77 and −1.62 GPa, which is a bulk modulus of 84.8 GPa.", "The integral of the spin density's size, which is 0.33 μB per atom, changes by −2.24% when squeezed and by +2.07% when stretched, so d ln m/d ln V is 1.08. The net moment changes by +0.022 and −0.019 μB per formula unit."]}, "run_times": {"this_property": ["r²SCAN relaxation in a fixed cell, 3 runs (16 atoms, 7×7×7 k-mesh, spin-polarised): from 27 s (4 steps) to 31 s (3 steps) on 16 vCPUs (AMD EPYC), summing to 87 s."]}}